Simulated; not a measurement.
{"formula": "SrAtF", "space_group": "P4/nmm", "property": "refractive index and optical absorption", "method": {"name": "r²SCAN with spin–orbit coupling, by independent particles, with the shift that would give HSE06's gap without the coupling, and without excitons, local fields or phonons", "program": "dft", "known_error": "In our tests it missed 15 measured gaps of compounds of Tl, Pb or Bi by 0.4 eV on average, mostly too low, and eight refractive indices were 4% too high."}, "notes": ["Each transition is smeared by 0.1 eV, which limits how well an onset is placed.", "Local fields would lower the index and the absorption most for light polarised perpendicular to its layers. In our tests on four layered semiconductors, that index less the one within the layers was 0.2 to 0.6 too high, so a large birefringence may be half the real one, and a small one many times too small or of the wrong sign.", "The onsets rest on HSE06's gap, which is too narrow in such halides, and leave out excitons, which lower a real edge and so take back part of that error. In our tests on five, that gap lay from 1.5 eV under the measured edge of absorption to 0.3 above it.", "The remaining notes are on the crystal's structure and ground state.", "Nearly all the compounds of At from which the hull is built are copies of like elements' compounds, so a missing competing phase is likelier than usual.", "Spin–orbit coupling, left out unless a result names it, is strong in At. In our r²SCAN tests it raised four astatides' formation energies by 0.2 eV per At atom, lowered KAtF₄'s by as much, and narrowed the astatides' gaps by up to 0.9 eV.", "The gap in r²SCAN+rVV10 is typically 20 to 30% too narrow, by our tests.", "With spin–orbit coupling a gap in r²SCAN+rVV10 is usually too narrow, so it needn't be nearer the real one than the gap without."], "structure": {"origin_choice": 2, "cell": {"a": 4.281, "c": 9.205}, "sites": [["Sr", "2c", 0.25, 0.25, 0.1412], ["At", "2c", 0.25, 0.25, 0.67], ["F", "2a", 0.75, 0.25, 0]], "relaxed_in": "r²SCAN+rVV10", "starting_structure": "a guess, made by putting other elements into another crystal's structure, with its cell estimated from like compounds, by learned potentials and a fit to DFT's volumes"}, "values": {"refractive_index_at_long_wavelengths": 2.01, "electronic_permittivity": 4.04, "refractive_index_at_589_nm": 2.09, "refractive_index_at_589_nm_by_polarisation": {"across c": 2.13, "along c": 2.02}, "birefringence_at_long_wavelengths": 0.088, "birefringence_at_589_nm": 0.108, "abbe_number": 17, "onset_of_direct_absorption_at_1_per_μm_eV": 3.45, "onset_above_band_gap_eV": 0.1, "onset_of_direct_absorption_at_10_per_μm_eV": 4.3, "direct_absorption_at_589_nm_per_μm": 0, "efficiency_of_an_ideal_solar_cell_0.5_μm_thick_by_direct_absorption_percent": 1.5}, "ground_state": {"method": "r²SCAN+rVV10", "program": "dft", "energy_above_hull_meV_per_atom": 0, "magnetic_order": "none"}, "notes_on_the_results": {"notes": ["Every transition is moved up by 0.23 eV, which without the coupling would make the least direct gap 4.21 eV, as in HSE06. The coupling narrows r²SCAN's least direct gap by 0.86 eV, to 3.11 eV, which the shift makes 3.35 eV. It narrows r²SCAN's band gap by 0.86 eV, and the same change turns the 4.21 eV in HSE06 into 3.35 eV.", "Some polarisation reaches 1 per μm at 3.40 eV, and at 3.74 eV all of them do, a spread of 0.34 eV. By axis, it is first reached at 3.40 eV across c and 3.74 eV along c.", "Up to 10 eV, the mean ε₂, smoothed by 0.1 eV, has peaks of 6.0 at 5.4 eV, 7.2 at 6.5 eV and 3.5 at 8.7 eV.", "Without the coupling, by the same functional and shift, absorption would reach 1 per μm at 4.24 eV, which is 0.03 eV above its band gap of 4.21 eV; the spread between polarisations would be 0.39 eV; the index at 589 nm would be 2.05; the Abbe number would be 21.7; a film's efficiency would be 0.0%."]}, "run_times": {"this_property": ["r²SCAN single point, 2 runs (6 atoms): 6 s (216 k-points) and 8 s (64 k-points) on 4 vCPUs.", "r²SCAN single point with band energies, 2 runs (6 atoms, 64 k-points): 6 s (bands at 59 k-points) and 7 s (bands at 10 k-points) on 4 vCPUs.", "HSE06 single point with band energies (6 atoms, 36 k-points, bands at 2 k-points): 19 s on 16 vCPUs (Intel Xeon).", "r²SCAN+SOC single point with band energies (6 atoms, 64 k-points, with a search for the band edges over many further k-points): 25 s on 16 vCPUs (AMD EPYC).", "r²SCAN+SOC single point with independent-particle optics (6 atoms, 147 k-points, 18,375-point k-mesh for the optics, 82 empty bands): 33 min on 32 vCPUs (Intel Xeon).", "r²SCAN single point with independent-particle optics (6 atoms, 147 k-points, 18,375-point k-mesh for the optics, 41 empty bands): 82 s on 16 vCPUs (AMD EPYC).", "r²SCAN single point with independent-particle optics (6 atoms, 100 k-points, 41 empty bands, k·p interpolation between the k-points): 2.3 min on 4 vCPUs (Intel Xeon).", "Together these used 18 vCPU-hours."]}}